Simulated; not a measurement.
{"formula": "YIr2Si2", "space_group": "P4/nmm", "property": "phonon spectrum", "method": {"name": "harmonic phonons by finite displacements in r²SCAN", "program": "The DFT code for the forces and phonopy 4.13 for the interpolation, with our own scripts for the force constants and sums", "known_error": "In our tests on crystals that r²SCAN makes metals without moments, the entropy at 298 K was typically 2% from the measured one and at worst 13% too low (13 crystals), the highest optical frequency at Γ, without any longitudinal shift, typically 4% and at worst 14% (14), and the zone's boundary wasn't tested."}, "notes": ["The force constants are from frozen waves at 7 distinct wavevectors, on a superlattice that is at least 11 Å across.", "The electrons are smeared by 0.15 eV, which weakens any anomaly that comes from the Fermi surface.", "The sums over the modes are given whether or not the crystal survives to each temperature, and leave out anharmonicity, thermal expansion and the electrons' part.", "The k-points can move a metal's low modes far: in our tests a denser mesh raised one by half in one metal, and made a large imaginary one real in another.", "An instability that the Fermi surface causes between the calculated wavevectors could be missed, as could a weak one to a uniform strain.", "The Debye temperature is that of a Debye spectrum with the same mean frequency, and can lie far from the usual one, which rests on the sound waves.", "The dispersion's lines are in the reciprocal axes of the conventional cell, and run from Γ up to the wave that doubles the primitive cell. A point with * is interpolated, which is least sure for the lowest branches, and can make a real mode imaginary.", "The values leave out spin–orbit coupling.", "The remaining notes are on the crystal's structure and ground state.", "A real form can lie above another if it is made at high pressure or temperature. DFT can also misrank two forms, as r²SCAN puts rutile above anatase, and hcp Co above bcc."], "caution": "The crystal's structure or ground state is in some doubt; see the notes after the results.", "structure": {"origin_choice": 2, "cell": {"a": 4.108, "c": 9.819}, "sites": [["Y", "2c", 0.25, 0.25, 0.2541], ["Ir", "2a", 0.75, 0.25, 0], ["Ir", "2c", 0.25, 0.25, 0.6288], ["Si", "2b", 0.75, 0.25, 0.5], ["Si", "2c", 0.25, 0.25, 0.8696]], "relaxed_in": "r²SCAN", "starting_structure": "a measured one from the Crystallography Open Database"}, "values": {"has_imaginary_modes": false, "highest_frequency_cm-1": 463, "optical_frequencies_at_gamma_cm-1": [69, 69, 83, 83, 124, 124, 126, 134, 135, 135, 140, 142, 158, 162, 162, 303, 305, 310, 310, 341, 341, 346, 346, 351, 351, 391, 463], "frequencies_at_zone_boundary_cm-1": {"Z": [40, 40, 45, 45, 76, 90, 90, 94, 125, 126, 126, 134, 134, 141, 144, 161, 161, 172, 307, 311, 311, 315, 342, 342, 344, 344, 350, 350, 397, 462], "X": [70, 70, 73, 73, 110, 110, 123, 123, 130, 130, 136, 136, 139, 139, 153, 153, 168, 168, 310, 310, 335, 335, 337, 337, 339, 339, 343, 343, 405, 405], "R": [73, 73, 78, 78, 116, 116, 121, 121, 128, 128, 136, 136, 137, 137, 153, 153, 162, 162, 309, 309, 335, 335, 338, 338, 340, 340, 343, 343, 406, 406], "M": [87, 87, 90, 90, 105, 105, 129, 129, 132, 132, 136, 136, 137, 137, 159, 159, 170, 170, 298, 298, 313, 313, 328, 328, 347, 347, 367, 367, 405, 405], "A": [91, 91, 93, 93, 101, 101, 129, 129, 131, 131, 135, 135, 137, 137, 161, 161, 173, 173, 299, 299, 313, 313, 330, 330, 347, 347, 368, 368, 406, 406]}, "dispersion_cm-1": {"(ζ, 0, 0)": {"ζ = 0": [0, 0, 0, 69, 69, 83, 83, 124, 124, 126, 134, 135, 135, 140, 142, 158, 162, 162, 303, 305, 310, 310, 341, 341, 346, 346, 351, 351, 391, 463], "ζ = 1/4*": [44, 48, 73, 73, 85, 96, 98, 121, 126, 130, 130, 132, 136, 142, 143, 152, 158, 166, 304, 313, 315, 321, 337, 341, 343, 344, 348, 350, 395, 439], "ζ = 1/2": [70, 70, 73, 73, 110, 110, 123, 123, 130, 130, 136, 136, 139, 139, 153, 153, 168, 168, 310, 310, 335, 335, 337, 337, 339, 339, 343, 343, 405, 405]}, "(ζ, ζ, 0)": {"ζ = 0": [0, 0, 0, 69, 69, 83, 83, 124, 124, 126, 134, 135, 135, 140, 142, 158, 162, 162, 303, 305, 310, 310, 341, 341, 346, 346, 351, 351, 391, 463], "ζ = 1/4*": [57, 60, 68, 87, 93, 104, 116, 117, 123, 126, 134, 135, 136, 139, 142, 155, 157, 165, 298, 316, 317, 331, 332, 334, 337, 345, 351, 354, 400, 427], "ζ = 1/2": [87, 87, 90, 90, 105, 105, 129, 129, 132, 132, 136, 136, 137, 137, 159, 159, 170, 170, 298, 298, 313, 313, 328, 328, 347, 347, 367, 367, 405, 405]}, "(0, 0, ζ)": {"ζ = 0": [0, 0, 0, 69, 69, 83, 83, 124, 124, 126, 134, 135, 135, 140, 142, 158, 162, 162, 303, 305, 310, 310, 341, 341, 346, 346, 351, 351, 391, 463], "ζ = 1/4*": [22, 22, 44, 60, 60, 87, 87, 118, 125, 125, 126, 135, 135, 139, 144, 162, 162, 167, 305, 310, 310, 310, 341, 341, 345, 345, 351, 351, 394, 462], "ζ = 1/2": [40, 40, 45, 45, 76, 90, 90, 94, 125, 126, 126, 134, 134, 141, 144, 161, 161, 172, 307, 311, 311, 315, 342, 342, 344, 344, 350, 350, 397, 462]}}, "density_of_states": {"bin_width_cm-1": 25, "percent_of_modes": [0, 1, 7, 7, 11, 23, 10, 0, 0, 0, 0, 1, 11, 18, 4, 1, 4, 1, 0]}, "mean_frequency_cm-1": 209, "mean_frequency_by_element_cm-1": {"Y": 132, "Ir": 130, "Si": 328}, "debye_temperature_of_the_mean_frequency_K": 402, "widest_gap_cm-1": 123, "branch_groups": [{"branches": 18, "range_cm-1": [0, 174], "kinetic_energy_percent": {"Ir": 62, "Y": 33}}, {"branches": 10, "range_cm-1": [297, 368], "kinetic_energy_percent": {"Si": 92}}, {"branches": 2, "range_cm-1": [391, 463], "kinetic_energy_percent": {"Si": 96}}], "zero_point_energy_meV_per_atom": 39.0, "vibrational_free_energy_meV_per_atom": {"50 K": 38, "100 K": 35, "200 K": 18, "298 K": -8, "600 K": -131, "1000 K": -353}, "vibrational_entropy_J_per_K_mol_atoms": {"50 K": 3.1, "100 K": 9.9, "200 K": 21.7, "298 K": 30.2, "600 K": 46.7, "1000 K": 59.3}, "isochoric_heat_capacity_J_per_K_mol_atoms": {"50 K": 6.4, "100 K": 13.5, "200 K": 20.1, "298 K": 22.5, "600 K": 24.3, "1000 K": 24.7}, "isochoric_specific_heat_at_298_K_J_per_g_K": 0.212, "mean_on_site_force_constant_N_per_m": {"Y": 97, "Ir": 240, "Si": 187}, "rms_displacement_along_one_axis_at_298_K_Å": {"Y": 0.078, "Ir": 0.066, "Si": 0.075}, "rms_displacement_along_one_axis_at_0_K_Å": {"Y": 0.039, "Ir": 0.029, "Si": 0.046}, "rms_displacement_by_axis_at_298_K_Å": {"Y": {"c": 0.077, "perpendicular to c": 0.078}, "Ir": {"c": 0.067, "perpendicular to c": 0.066}, "Si": {"c": 0.073, "perpendicular to c": 0.076}}}, "ground_state": {"method": "r²SCAN", "program": "dft", "energy_above_hull_meV_per_atom": 28, "magnetic_order": "none"}, "notes_on_the_results": {"notes": ["The zone's boundary is listed only where a wave doubles the cell. The softest mode there has 81% of its kinetic energy on Ir, and moves the atoms mostly perpendicular to c. Ir moves furthest.", "The remaining notes are on the crystal's structure and ground state.", "The crystal lies 28 meV per atom above another structure of this formula, one from the Materials Project in space group I4/mmm."]}, "run_times": {"this_property": ["r²SCAN single point (10 atoms, 576 k-points): 17 s on 4 vCPUs (Intel Xeon).", "r²SCAN single point, 40 runs: from 25 s (10 atoms, 576 k-points) to 3.0 min (40 atoms, 144 k-points) on 16 vCPUs, summing to 49 min.", "phonopy, phonon spectrum and thermal properties from given force constants (10 atoms): 1 s on 4 vCPUs (Intel Xeon).", "phonopy, phonon density of states from given force constants (10 atoms): 2 s on 4 vCPUs (Intel Xeon).", "phonopy, phonon dispersion from given force constants (10 atoms): 1 s on 4 vCPUs (Intel Xeon).", "Together these used 13 vCPU-hours."]}}